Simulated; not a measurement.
{"formula": "Pa2C2S", "space_group": "C2/c", "property": "magnetic ground state among collinear orders", "method": {"name": "r²SCAN", "program": "dft", "known_error": "On compounds of Ce, Yb and the actinides in our tests, it told rightly whether a magnet has a net moment or is an antiferromagnet in 29 of 41, and gave moments to 30 of 43 that have no magnetic order. Its competing phases and elements may have used any of our builds. Put on one zero, their energies agreed within 0.13 meV per atom in nine of ten, but about one magnetic run in fifty ended in another state."}, "notes": ["The moments are spins alone, and a site's is that within a sphere whose radius is about 0.4 of its atom's shortest bond.", "The values with spin–orbit coupling rest on a further run, with no atom moved and the spins started along c. All the others leave it out.", "Few compounds of Pa have been made, so a missing competing phase is likelier than usual.", "A partly filled 5f shell has several states in r²SCAN, and a calculation can end in one that is up to 0.1 eV per atom above the lowest, with another gap and another ranking of the magnetic orders. In our tests, r²SCAN's volumes for metals with moments on uranium, plutonium or americium ran from 6% too small to 15% too large.", "DFT can miss strong correlation in the 5f bands of protactinium, so the real states at the Fermi level may be quite different."], "caution": "Some of these results are doubtful; see the notes after them.", "structure": {"cell": {"a": 13.386, "b": 4.043, "c": 6.361, "beta": 101.05}, "sites": [["Pa", "8f", 0.1401, 0.1956, 0.144], ["C", "8f", 0.2195, 0.374, 0.5312], ["S", "4e", 0, 0.7036, 0.25]], "relaxed_in": "r²SCAN", "starting_structure": "a guess, made by putting other elements into another crystal's structure, and relaxing or resizing it with learned potentials"}, "values": {"magnetic_order": "antiferromagnetic", "kind_of_order_is_decided_in_this_method": true, "net_moment_μB_per_formula_unit": 0.0, "site_moments_μB": {"Pa": [0.34, -0.34]}, "with_spin_orbit": {"sizes_of_spin_moments_μB": {"Pa": 0.26}}, "without_it_on_the_same_k_points": {"sizes_of_spin_moments_μB": {"Pa": 0.33}}, "list_of_orders": [{"order": "the ground state's order (spins opposed in half of the Pa–Pa pairs at 3.60 Å, all at 5.63 Å and all at 5.78 Å)", "energy_meV_per_magnetic_atom": -5.4}, {"order": "no moments", "energy_meV_per_magnetic_atom": 0}]}, "ground_state": {"method": "r²SCAN", "program": "dft", "energy_above_hull_meV_per_atom": 0}, "notes_on_the_results": {"notes": ["By their coarse meshes of k-points, the list's energies can be several meV off.", "The moments on protactinium are the spins alone, without the orbital moment, which opposes the spin and is usually as large or larger. The real moments on protactinium, and their order, may be quite different, and in many such metals they vanish.", "Spins are parallel out to 3.55 Å, and opposed in all of the Pa–Pa pairs at 3.61 Å and in all at 3.78 Å. The spins form alternating (100) layers, 2.9 to 3.7 Å apart. The pairs that S bridges at over 140° are Pa–S–Pa at 5.65 Å (164°) and 5.85 Å (179°), all opposed. Only some starts reach its moments, and DFT often gives such a metal moments that the real one lacks, so this one's may not be real.", "This is the lowest state found from 12 collinear starts. The list's distances and energies, per Pa, are from rougher runs with fewer k-points, on the structure relaxed from parallel spins. With the two compared states relaxed and with the full k-points, this state lies 11.6 meV per Pa below the state without moments."]}}